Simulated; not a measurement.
{"step": "MoCl5* → MoCl4* + Cl*", "covered_by": "O*, 7 in the cell, or 6.2 a nm²", "face": "Mo(110)", "about": "Part of a network of reactions for the thermal atomic layer deposition of Mo on itself. The slab was cut from the crystal at rev-vdW-DF2's lattice (a = 3.149 Å), and is 6.7 Å thick, with its lowest 50% of atoms held. In rev-vdW-DF2's tests of this slab with Cl, CO and an adatom, a finer k-mesh than the energies' moved an energy of adsorption by up to 0.03 eV (1.5%), a wider cell (where the site was the same) by 0.02 eV (0.8%), and more held layers by 0.02 eV (0.9%), where the percentages are of those energies' mean size. ", "method": "Plane-wave PAW DFT in our DFT code. rev-vdW-DF2 made the structures and vibrations, from starts that learned potentials proposed, and r²SCAN+rVV10, optB88-vdW and RPBE are single points on those structures. optB88-vdW is close kin to rev-vdW-DF2, so their agreement shows little. RPBE has no dispersion, so it binds large fragments too weakly, to the slab and to each other. A star marks what is adsorbed. Energies are electronic, with no zero-point energy unless they say so. PET-MAD ran with D3 dispersion. The slab is Mo64, with its lowest 32 atoms held, in a cell of 1.12 nm² by 25 Å, with a dipole correction. Its k-mesh is 2×2 shifted for structures and 3×3 for energies, which are extrapolated from a Gaussian smearing of 0.2 eV. Each energy had a search for lower electronic states. rev-vdW-DF2's also tested for a magnet, and the other methods have spin only where it found one. In a bond or a structure the slab's atoms are marked (s) and the layer's (l), and z is from the slab's highest atom under the layer alone. Atoms count as bonded within 1.22 times the sum of their covalent radii plus 0.1 Å, and hollows of different stacking aren't told apart. Wavenumbers are with the slab held still, so by the reduced mass the stretch of a bond to one of its atoms is too low, by up to about half where that atom is much the lighter. The layer is held still too, so the stretch of a heavy atom's bond to one of its light atoms can be several times too low. The layer's copies are spectators, and whatever the equation names is added to them. Every structure has that same count, which stay whole on the slab but are arranged anew, and its energy is taken against the layer alone, as its own search arranged it, which needn't be the lowest way. What is added can squeeze the spectators into the rest of a small cell, which can cost more than on a wide face at this coverage. Only a metal atom that is added, bare or in a complex, may bond to spectators, and not if one of its ligands is their like. Any other bond to one counts as another species, and so as another step. Whether such a layer would form, or last at a process's temperature, isn't tested here. Each reactant and product is at its lowest found, in a cell of its own with the whole layer. But MoCl5* was sought by landing the free molecule, so a lower form may lie behind a barrier. A path may pass through such a form, and the values still count from the given one.", "the_layer_alone_in_rev-vdW-DF2": {"copies_by_their_bonds": {"O to 3 Mo": 7}}, "search": "The learned potential PET-MAD began 18 scans and 40 guesses with the bonds half made, tried tops in 32 further arrangements of the spectators, and refined the lowest. DFT tried 2 of its lowest paths, and a lower one may exist. Moves between sites, of the spectators too, are taken to be faster than the step.", "known_errors": ["Against 15 barriers of small molecules on Ru, Rh, Ir and NiAl, derived from measurements (three are those of functionals that match molecular beams, one of them RPBE), the mean absolute error was 0.41 eV (46% of the mean size) in rev-vdW-DF2, 0.50 (55%) in r²SCAN+rVV10, 0.35 (39%) in optB88-vdW and 0.16 (18%) in RPBE. On average rev-vdW-DF2 put the 7 from the gas 0.56 eV (77%) too low, the 5 splittings on the surface 0.29 eV (31%) too low and the 3 recombinations 0.28 eV (22%) too high. In rev-vdW-DF2, 29 differences between them of over 0.2 eV (0.87 on average) were 58% off, and 86% had the right sign. So rev-vdW-DF2 missed our pass mark (0.2 eV and 25%, with differences under 50% off and 85% right in sign). RPBE met it. Trends between faces are barely tested. No measured case had a halogen, a precursor or a large ligand, or was on Mo or a silicide.", "In all 26 whole reactions that were checked against tabulated enthalpies (of metal halides, carbonyls and RuO₄), all four methods put the way from the gaseous precursor to the film too far uphill, by a mean 1.6 to 1.9 eV a molecule (47% to 57% of the mean size). Their spread doesn't show this error, and how it's shared among the steps is unknown.", "That check is of clean faces. Among spectators only two values were checked, water's binding among O on Ru and CO's barrier to burning among O on Rh (with 0.44 of a layer, against the measured 0.5), and the mean absolute error was 0.18 eV (20% of the mean size) in rev-vdW-DF2, 0.33 (37%) in r²SCAN+rVV10, 0.18 (21%) in optB88-vdW and 0.27 (30%) in RPBE. These are too few for a pass.", "A lower arrangement may exist. A fragment that is no step's reactant has seldom had such a start.", "Of 161 random states and tops on covered faces, a search twice as long from another seed found one lower by over 0.1 eV for 29 (18%), by 1.12 eV at most, and only a higher one for 25. It found one for 1 of the 2 that had none.", "In 14 random cases with no spin in the narrower cells, VASP's r²SCAN+rVV10 gave the saddles' heights over their two ends within 0.008 eV of this program's on average (1.0% of their mean size), and 0.04 eV at worst."], "outcome": "The top is a saddle that was converged on DFT's forces, with a negative curvature along its mode. DFT relaxations from its two sides gave the structures before and after it. Those could stop at 0.05 eV/Å, so either may be a shelf and no true minimum.", "top_above_the_reactants_eV": {"covered": {"rev-vdW-DF2": 0.05, "r²SCAN+rVV10": 0.06, "optB88-vdW": 0.06, "RPBE": 0.03, "range": "0.03 eV, of values near zero (0.01 eV without RPBE)"}}, "top_above_the_free_molecule_eV": {"covered": {"rev-vdW-DF2": -5.24, "r²SCAN+rVV10": -5.79, "optB88-vdW": -5.09, "RPBE": -2.99, "range": "2.80 eV, 59% of their mean size (0.70 eV without RPBE)", "signs": "agree"}}, "rates": {"about": "By transition-state theory, at kT/h over the highest in free energy of the top and the two sides, with no tunnelling, diffusion or count of equivalent paths. Where two fragments meet, a constant is per site, and is to be multiplied by both coverages. The adsorbate's atoms vibrate harmonically on a rigid slab, with imaginary modes and those under 50 cm⁻¹ raised to that, which understates the entropy of what is loosely bound. They leave out the layer's own vibrations and the entropy of its arrangements. The products apart have no energy here, so no rise to them is counted.", "°C": [200, 300, 400], "forward": {"rev-vdW-DF2_zero_point_change_to_the_top_eV": -0.01, "rev-vdW-DF2_prefactor_over_the_top_at_300_°C_per_s": "2.6e+12", "log10_rate_constant_per_s": {"rev-vdW-DF2": [11.9, 12.0, 12.1], "r²SCAN+rVV10": [11.8, 11.9, 12.0], "optB88-vdW": [11.8, 12.0, 12.0], "RPBE": [12.2, 12.2, 12.2], "range": [0.4, 0.3, 0.2], "range_without_RPBE": [0.1, 0.1, 0.1]}}, "from_the_gas": {"about": "Of an ideal gas that is trapped at every collision, and then either leaves or takes this step, on 15 sites a nm². It assumes a free way to where the path begins, which may be a ready hole in the layer, so the real chance may be orders of magnitude lower.", "collisions_per_site_and_s_at_10_Pa": [4900.0, 4400.0, 4100.0], "log10_chance_per_collision_if_the_way_in_is_free": {"rev-vdW-DF2": [0.0, 0.0, 0.0], "r²SCAN+rVV10": [0.0, 0.0, 0.0], "optB88-vdW": [0.0, 0.0, 0.0], "RPBE": [0.0, 0.0, 0.0], "range": [0.0, 0.0, 0.0], "range_without_RPBE": [0.0, 0.0, 0.0]}}}, "in_rev-vdW-DF2": {"apart": {"MoCl5*": "Mo to 4 Mo; Cl to 2 Mo (×2); Cl to 1 Mo (×2)", "MoCl4*": "Mo to 4 Mo; Cl to 1 Mo (×3); Cl to 2 Mo"}, "along_the_path": {"before": {"eV_against_the_top_on_the_structures_mesh": -0.03, "parting_Mo1–Cl5_Å": 2.57, "bonded": "Mo to 4 Mo; Cl to 2 Mo (×3); Cl to 1 Mo"}, "top": {"eV_against_the_top_on_the_structures_mesh": 0.0, "parting_Mo1–Cl5_Å": 3.23, "bonded": "Mo to 4 Mo; Cl to 2 Mo; Cl to 1 Mo (×2); Cl to 3 Mo"}, "after": {"eV_against_the_top_on_the_structures_mesh": -0.16, "parting_Mo1–Cl5_Å": 3.79, "bonded": "Mo to 4 Mo; Cl to 2 Mo (×2); Cl to 1 Mo; Cl to 3 Mo"}}, "at_the_top": {"bonds_to_the_slab_Å": {"Mo1–Mo(s)": [2.67, 2.75, 2.87, 3.24], "Cl2–Mo(s)": [2.51, 2.62], "Cl3–Mo(s)": [2.46], "Cl4–Mo(s)": [2.46], "Cl5–Mo(s)": [2.48, 2.62, 2.63]}, "own_bonds_Å": {"Mo1–Cl2": 2.53, "Mo1–Cl3": 2.44, "Mo1–Cl4": 2.42, "Mo1–Cl6": 2.34}, "bader_charge_e": -1.54, "bader_charges_e": {"Mo1": 1.03, "Cl2": -0.52, "Cl3": -0.51, "Cl4": -0.5, "Cl5": -0.54, "Cl6": -0.5}, "work_function_eV": {"the_layer_alone": 5.21, "with_it": 5.85}, "moment_of_the_cell_μB": 0.48, "wavenumbers_cm-1": "10 47 59 66 93 101 106 130 142 149 193 210 223 250 257 270 279 349", "to_the_nearest_spectators_Å": ["Cl2–O(l) 3.23", "Cl3–O(l) 3.33", "Cl2–O(l) 3.35"]}}, "notes": ["The clean face's top is no saddle.", "Where a top lies below the reactants or the products, the barrier is only the rise to the higher of those."], "doubts": ["The barrier to getting through the layer from the gas has no estimate here, and may be what limits this step.", "Some of these results are doubtful; see the notes after them."], "notes_on_the_results": {"doubts": ["On PET-MAD 15 of 56 starts of MoCl5* broke up, so it may split where it reaches the slab, as most of those starts put it in a ready hole in the layer. Its state is only the lowest that stayed whole.", "In rev-vdW-DF2 2 of 4 starts of MoCl5* on the clean face didn't stay as they were. The lowest of those became MoCl* + 4 Cl*, 1.61 eV below the given state, which may be short-lived.", "On PET-MAD 62 of 64 starts of MoCl5* on the clean face broke up, so it may split as it lands. Its state is only the lowest that stayed whole.", "On PET-MAD 9 of 56 starts of MoCl4* broke up, so it may split where it reaches the slab, as most of those starts put it in a ready hole in the layer. Its state is only the lowest that stayed whole.", "In rev-vdW-DF2 4 of 5 starts of MoCl4* on the clean face didn't stay as they were. The lowest of those became MoCl2* + 2 Cl*, 0.98 eV below the given state, which may be short-lived.", "On PET-MAD 63 of 64 starts of MoCl4* on the clean face broke up, so it may split as it lands. Its state is only the lowest that stayed whole.", "On a rigid slab the saddle has no imaginary mode, so its lowest one is left out of the rates."]}, "run_times": ["a search for a fragment's layers with the learned potential PET-MAD (89 atoms): 1,288 s on 16 vCPUs (AMD EPYC).", "anneals by molecular dynamics, and relaxations with a learned potential, and not DFT (71 atoms): 128 s on one shared H100.", "relaxations with a learned potential, and not DFT (71 atoms): 1 s on one shared H100.", "rev-vdW-DF2 relaxation of a slab in our DFT code, 5 runs (71 atoms): 40 to 116 s each on 16 vCPUs (AMD EPYC, Intel Xeon).", "rev-vdW-DF2 single point on a slab in our DFT code, with a search for lower electronic states, 4 runs (71 to 77 atoms): 19 to 368 s each on 16 vCPUs (AMD EPYC).", "a search for a fragment's poses with the learned potential PET-MAD (70 atoms): 334 s on 16 vCPUs (AMD EPYC).", "a search for a step's saddles with the learned potential PET-MAD, 2 runs (70 to 77 atoms): 487 to 656 s each on 16 vCPUs (AMD EPYC).", "a search for a fragment's poses among spectators with the learned potential PET-MAD (77 atoms): 446 s on 16 vCPUs (AMD EPYC).", "rev-vdW-DF2 search for a saddle and its ends in our DFT code, with the learned potential PET-MAD choosing the steps (77 atoms): 2,104 s on 16 vCPUs (AMD EPYC).", "r²SCAN+rVV10 single point on a slab in our DFT code, with a search for lower electronic states, 2 runs (71 to 77 atoms): 205 to 299 s each on 16 vCPUs (AMD EPYC).", "optB88-vdW single point on a slab in our DFT code, with a search for lower electronic states, 2 runs (71 to 77 atoms): 46 to 386 s each on 16 vCPUs (AMD EPYC).", "RPBE single point on a slab in our DFT code, with a search for lower electronic states, 2 runs (71 to 77 atoms): 42 to 183 s each on 16 vCPUs (AMD EPYC).", "rev-vdW-DF2 force constants of an adsorbate by finite differences in our DFT code (77 atoms): 708 s on 16 vCPUs (AMD EPYC)."]}